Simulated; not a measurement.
{"formula": "C14H12O5S", "space_group": "P-1", "property": "band gap", "method": {"name": "HSE06, without phonons or spin–orbit coupling, but for the values that name the coupling", "program": "dft", "known_error": "In our tests on crystals of molecules or rare-gas atoms, HSE06's gap was 2 to 4.6 eV narrower than our G₀W₀'s and 3.8 narrower than one measured band gap, though 0.3 above one edge of absorption."}, "notes": ["Coordinates of k are in the reciprocal axes of the conventional cell."], "structure": {"cell": {"a": 7.711, "b": 8.083, "c": 11.531, "alpha": 103.28, "beta": 109.76, "gamma": 100.71}, "sites": [["C", "2i", 0.0379, 0.1081, 0.1905], ["C", "2i", 0.0565, 0.7962, 0.6323], ["C", "2i", 0.0884, 0.8276, 0.7626], ["C", "2i", 0.0991, 0.1676, 0.4518], ["C", "2i", 0.1957, 0.0767, 0.2766], ["C", "2i", 0.223, 0.5008, 0.0137], ["C", "2i", 0.2269, 0.1037, 0.4066], ["C", "2i", 0.2552, 0.5444, 0.1437], ["C", "2i", 0.2435, 0.315, 0.8177], ["C", "2i", 0.2816, 0.3624, 0.9557], ["C", "2i", 0.3034, 0.6031, 0.4043], ["C", "2i", 0.3492, 0.4504, 0.22], ["C", "2i", 0.3771, 0.2682, 0.0312], ["C", "2i", 0.4085, 0.3116, 0.1606], ["H", "2i", 0.0149, 0.0857, 0.0896], ["H", "2i", 0.1221, 0.1936, 0.553], ["H", "2i", 0.1543, 0.7437, 0.5963], ["H", "2i", 0.1469, 0.5585, 0.3541], ["H", "2i", 0.1516, 0.5744, 0.955], ["H", "2i", 0.2101, 0.8, 0.8278], ["H", "2i", 0.2057, 0.6496, 0.1864], ["H", "2i", 0.2992, 0.2059, 0.7814], ["H", "2i", 0.348, 0.6025, 0.5042], ["H", "2i", 0.3491, 0.0761, 0.4711], ["H", "2i", 0.3592, 0.7359, 0.4017], ["H", "2i", 0.4251, 0.1609, 0.9886], ["O", "2i", 0.1561, 0.3866, 0.7442], ["O", "2i", 0.287, 0.9233, 0.0892], ["O", "2i", 0.3869, 0.4809, 0.346], ["O", "2i", 0.5011, 0.2191, 0.2386], ["O", "2i", 0.5057, 0.9694, 0.3169], ["S", "2i", 0.3729, 0.0257, 0.2244]], "relaxed_in": "r²SCAN+rVV10", "starting_structure": "a measured one from the Crystallography Open Database"}, "values": {"band_gap_eV": 4.01, "gap_type": "direct", "valence_top_at": "zone-boundary point k = (0, 0.5, 0)", "conduction_bottom_at": "zone-boundary point k = (0, 0.5, 0)", "least_direct_gap_eV": 4.01, "band_gap_with_spin_orbit_eV": 4.01}, "ground_state": {"method": "r²SCAN+rVV10", "program": "dft", "energy_above_hull_meV_per_atom": 269, "band_gap_eV": 3.22, "magnetic_order": "none"}, "notes_on_the_results": {"notes": ["The conduction bands are as low at the zone-boundary point k = (0, 0, 0.5), to within 0.01 eV.", "Spin–orbit coupling doesn't change the gap in r²SCAN on this structure, and so is taken not to change HSE06's.", "The remaining notes are on the crystal's structure and ground state.", "Its volume ends 7% smaller than in the measured structure from which it began. The calculation leaves out thermal and zero-point expansion."]}, "run_times": {"this_property": ["HSE06 single point with band energies (64 atoms, 12 k-points, bands at 6 k-points): 32 s on 32 vCPUs (Intel Xeon).", "r²SCAN single point, 2 runs (64 atoms): 13 s (18 k-points) and 41 s (72 k-points) on 16 vCPUs (Intel Xeon).", "r²SCAN single point with band energies, 2 runs (64 atoms, 18 k-points): 48 s (bands at 45 k-points) and 77 s (bands at 84 k-points) on 16 vCPUs (Intel Xeon).", "r²SCAN+SOC single point with band energies (64 atoms, 18 k-points, with a search for the band edges over many further k-points): 38 s on 16 vCPUs (Intel Xeon).", "Together these used 75 vCPU-minutes.", "Of these, the runs added for a study of the band edges with spin–orbit coupling (methods run: r²SCAN, r²SCAN+SOC) used 58 vCPU-minutes.", "A calculation may also rest on runs that weren't added for it."]}}